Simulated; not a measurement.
{"formula": "Mn3Ni20P6", "space_group": "Fm-3m", "property": "relaxed structure and formation energy", "method": {"name": "r²SCAN", "program": "dft", "known_error": "On magnetic metals in our tests, it missed measured formation enthalpies by 0.08 eV per atom and volumes by 2% on average. Its competing phases and elements may have used any of our builds. Put on one zero, their energies agreed within 0.13 meV per atom in nine of ten, but about one magnetic run in fifty ended in another state."}, "notes": ["A learned potential took the relaxation's first steps, and DFT finished it. No distortion of lower symmetry was looked for, except any that an order of spins or orbitals brings, so the crystal may be unstable against one.", "The hull is built from a list of measured and predicted phases of these elements, in the same method. Most of those were relaxed by a learned potential and then loosely by DFT, which in a few left the potential's cell as it was.", "In our tests the cohesive energies of 22 transition metals missed by 0.4 eV per atom on average, and a compound carries its elements' errors in proportion.", "The states at the Fermi level are averaged over about 0.1 eV.", "A label such as Mn1 counts that element's sites, in the structure's order.", "Our list of phases has no other structure of this formula, so none was compared.", "r²SCAN can give a metal moments that are too large, or that the real one lacks, and can choose the wrong order."], "values": {"formation_energy_eV_per_atom": -0.435, "energy_above_hull_meV_per_atom": 0, "cohesive_energy_eV_per_atom": 4.68, "band_gap_eV": 0.0, "states_at_fermi_level_per_eV_per_atom": 0.23, "unenhanced_sommerfeld_coefficient_mJ_per_K2_per_mol_of_atoms": 0.54, "density_g_per_cm3": 7.7, "volume_Å3_per_atom": 11.34, "magnetic_order": "ferromagnetic", "kind_of_order_is_decided_in_this_method": true, "net_moment_μB_per_formula_unit": 14.67, "dimensions_of_bonding": 3, "is_polar": false, "nearest_neighbours_Å": {"Ni–P": 2.15, "Mn–Ni": 2.52}, "neighbours": {"Mn1": "12 Ni at 2.70 Å and 6 P at 2.90 Å [MnP₆ octahedron]", "Mn2": "16 Ni (4 at 2.52 and 12 at 2.98 Å)", "Ni1": "3 P at 2.23 Å, 1 Mn at 2.52 Å and 9 Ni (3 at 2.57 and 6 at 2.69 Å)", "Ni2": "2 P at 2.15 Å, 9 Ni (1 at 2.34, 4 at 2.69 and 4 at 2.70 Å) and 3 Mn (1 at 2.70 and 2 at 2.98 Å)", "P": "8 Ni (4 at 2.15 and 4 at 2.23 Å) and 1 Mn at 2.90 Å"}, "lowest_mixture_of_other_formulas": [{"formula": "Ni3P", "space_group": "I-4", "share_of_atoms": 0.534, "formation_energy_eV_per_atom": -0.438, "structure_is_from": "the Materials Project"}, {"formula": "Mn6Ni16P7", "space_group": "Fm-3m", "share_of_atoms": 0.304, "formation_energy_eV_per_atom": -0.53, "structure_is_from": "the Materials Project"}, {"formula": "MnNi3", "space_group": "Pm-3m", "share_of_atoms": 0.162, "formation_energy_eV_per_atom": -0.203, "structure_is_from": "the Materials Project"}], "energy_above_that_mixture_meV_per_atom": -7}, "structure": {"cell": {"a": 10.956}, "sites": [["Mn", "4a", 0, 0, 0], ["Mn", "8c", 0.25, 0.25, 0.25], ["Ni", "32f", 0.3828, 0.3828, 0.3828], ["Ni", "48h", 0, 0.1745, 0.1745], ["P", "24e", 0.2644, 0, 0]], "relaxed_in": "r²SCAN", "before_relaxation": {"source": "a calculated one from the Materials Project", "space_group": "Fm-3m", "cell": {"a": 10.971}, "sites": [["Mn", "4a", 0, 0, 0], ["Mn", "8c", 0.25, 0.25, 0.25], ["Ni", "32f", 0.3796, 0.3796, 0.3796], ["Ni", "48h", 0, 0.1739, 0.1739], ["P", "24e", 0.2641, 0, 0]]}}, "notes_on_the_results": {"notes": ["Through its 6 P, Mn1 shares edges with 12 Ni, and corners with 24 Ni. Through its 3 P, Ni1 shares edges with 3 Ni, and corners with 3 Mn and 15 Ni (Ni–P–Ni 76 to 141°). Through its 2 P, Ni2 shares an edge with 1 Mn, and corners with 14 Ni (Ni–P–Ni 76 to 141°).", "The formation energy is relative to antiferromagnetic δ-Mn (lower in r²SCAN than its usual form), ferromagnetic fcc Ni and black P (measured enthalpies usually start from red P or else from white P, which lies higher).", "The relaxed crystal is itself among the listed phases, one from the Materials Project, and the Materials Project or the COD lists a sample in its space group."]}, "run_times": {"relaxation_and_ground_state": ["r²SCAN single point (29 atoms, 3×3×3 k-mesh, spin-polarised): 20 s on 4 vCPUs (AMD EPYC).", "r²SCAN single point, 10 runs (spin-polarised): from 9 s (29 atoms, 5×5×5 k-mesh, light settings) to 68 s (58 atoms, 108 k-points, light settings) on 16 vCPUs (AMD EPYC), summing to 5.8 min.", "r²SCAN relaxation (29 atoms, 5×5×5 k-mesh, spin-polarised, 6 steps): 24 s on 16 vCPUs (AMD EPYC).", "r²SCAN single point with band energies, 4 runs (29 atoms, 7×7×7 k-mesh, spin-polarised): from 27 s (bands at 15 k-points) to 57 s (bands at 96 k-points) on 16 vCPUs (AMD EPYC), summing to 2.5 min.", "Together these used 2.4 vCPU-hours."]}}